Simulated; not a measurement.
{"fragment": "Pt(CH3)(cod)", "formula": "PtC9H15", "abbreviations": {"cod": "1,5-cyclooctadiene, C8H12"}, "face": "Pt(111)", "about": "Part of a network of reactions for the thermal atomic layer deposition of Pt on itself. The slab was cut from the crystal at rev-vdW-DF2's lattice (a = 3.954 Å), and is 6.8 Å thick, with its lowest 50% of atoms held. In rev-vdW-DF2's tests of this slab with Cl, CO and an adatom, a finer k-mesh than the energies' moved an energy of adsorption by up to 0.02 eV (1.5%), a wider cell (where the site was the same) by 0.03 eV (1.7%), and more held layers by 0.04 eV (2.7%), where the percentages are of those energies' mean size.", "method": "Plane-wave PAW DFT. rev-vdW-DF2 made the structures and vibrations, from starts that learned potentials proposed, and r²SCAN+rVV10, optB88-vdW and RPBE are single points on those structures. optB88-vdW is close kin to rev-vdW-DF2, so their agreement shows little, and RPBE has no dispersion, so it binds large fragments too weakly. A star marks what is adsorbed. Each fragment is alone in its cell on a clean face, where a film that grows is crowded and rough. Energies are electronic, with no zero-point energy unless they say so. The slab is Pt100, with its lowest 50 atoms held, in a cell of 1.69 nm² by 25 Å, with a dipole correction. Its k-mesh is 2×2 shifted for structures and 2×2 shifted for energies, which are extrapolated from a Gaussian smearing of 0.2 eV. Each energy had a search for lower electronic states. rev-vdW-DF2's also tested for a magnet, and the other methods have spin only where it found one. Free molecules and solids were relaxed in rev-vdW-DF2 too, in cells and meshes of their own, and each method has one cutoff for them and the slab. Atoms count as bonded within 1.22 times the sum of their covalent radii plus 0.1 Å, and hollows of different stacking aren't told apart. Wavenumbers are with the slab held still, so by the reduced mass the stretch of a bond to one of its atoms is too low, by up to about half where that atom is much the lighter.", "search": "The learned potential PET-MAD relaxed 112 starts, which were made by docking it at random sites. It then tried 96 changes to the lowest. Another learned potential relaxed 144 more starts. DFT relaxed 4 of the proposed structures.", "known_errors": ["Against 9 binding energies of H, O and small molecules on Ru, Rh and Ir, derived from measurements, the mean absolute error was 0.33 eV (29% of the mean size) in rev-vdW-DF2, 0.49 (43%) in r²SCAN+rVV10, 0.33 (29%) in optB88-vdW and 0.29 (25%) in RPBE. In rev-vdW-DF2, all of them were too strong. RPBE's error is mostly that of NH₃ and two alkanes, which it binds too weakly or not at all. In rev-vdW-DF2, 7 differences between them of over 0.2 eV (0.61 on average) were 25% off, and 100% had the right sign. So rev-vdW-DF2 missed our pass mark (0.2 eV and 25%, with differences under 50% off and 85% right in sign). Trends between faces are barely tested. No measured case had a halogen, a precursor or a large ligand, or was on Mo or a compound.", "In all 26 whole reactions that were checked against tabulated enthalpies (of metal halides, carbonyls and RuO₄), all four methods put the way from the gaseous precursor to the film too far uphill, by a mean 1.6 to 1.9 eV a molecule (47% to 57% of the mean size). Their spread doesn't show this error, and how it's shared among the steps is unknown.", "A random 75 early fragments were searched again, about three times as hard and from another seed. In rev-vdW-DF2 that found a state over 0.1 eV lower (3% of a mean formation energy) in 6 of them, by at most 0.8 eV. The larger ones among them had had about 50 to 65 starts on PET-MAD, where later ones have 112."], "first_starts_that_became_something_else_on_PET-MAD": {"Pt(cod)* + CH3*": 12, "Pt([CH]1[CH2][CH2][CH]2[CH][CH2][CH2][CH]12)(CH3)*": 4, "Pt(cyclo[CCH2CH2CHCHCH2CH2CH])(CH3)* + H*": 4, "Pt(cyclo[CH2CH2CHCHCH2CHCHCH])* + CH4*": 2, "others": 1}, "formation_energy_eV": {"reaction": "Pt(solid) + 9 CH4(g) → Pt(CH3)(cod)* + 10.5 H2(g)", "rev-vdW-DF2": 7.03, "r²SCAN+rVV10": 7.62, "optB88-vdW": 6.93, "RPBE": 10.2, "range": "3.27 eV, 41% of their mean size (0.69 eV without RPBE)", "signs": "agree"}, "in_rev-vdW-DF2": {"bonded": "Pt to 3 Pt; C to 1 Pt", "bonds_to_the_slab_Å": {"Pt1–Pt(s)": [2.57, 2.68, 2.97], "C8–Pt(s)": [2.12]}, "own_bonds_Å": {"Pt1–C2": 2.11, "Pt1–C6": 2.1, "C6–C8": 1.5, "C8–C10": 1.52, "C10–C13": 1.54, "Pt1–C16": 2.24, "C13–C16": 1.51, "Pt1–C18": 2.21, "C16–C18": 1.41, "C18–C20": 1.52, "C6–C23": 1.53, "C20–C23": 1.54}, "bader_charge_e": 0.49, "bader_charges_e": {"Pt1": 0.3, "C2": -0.1, "C6": -0.03, "C8": -0.05, "C10": 0.04, "C13": 0.03, "C16": -0.06, "C18": -0.05, "C20": 0.05, "C23": 0.05}, "work_function_eV": {"clean": 5.94, "with_it": 4.72}, "d_band_centre_of_the_bonded_atoms_when_clean_eV": -2.17, "largest_move_of_a_slab_atom_Å": 0.29, "wavenumbers_cm-1": "33 55 64 87 111 116 149 168 202 215 229 265 272 309 323 365 429 471 490 529 591 647 677 753 766 785 794 804 830 850 858 922 950 958 976 990 1023 1047 1074 1092 1146 1166 1173 1187 1216 1221 1250 1275 1302 1304 1317 1335 1359 1369 1391 1396 1419 1433 1454 1464 2774 2842 2887 2908 2921 2931 2937 2944 2951 2982 3001 3021 3032 3052 3059", "poses_and_their_eV_above_it_on_the_structures_mesh": [["Pt to 3 Pt; C to 1 Pt", 0.0], ["Pt to 3 Pt; C to 1 Pt (×2)", 0.0], ["Pt to 3 Pt", 0.09], ["Pt to 3 Pt; C to 1 Pt (×2)", 0.48]], "structure_Å": "Pt1 0.00 0.00 2.18; C2 1.74 -0.70 3.16; H3 2.54 -0.03 2.83; H4 1.64 -0.67 4.25; H5 1.93 -1.72 2.81; C6 -1.08 -1.63 2.95; H7 -0.61 -2.52 2.50; C8 -2.47 -1.45 2.41; H9 -2.98 -2.43 2.46; C10 -3.31 -0.42 3.16; H11 -4.34 -0.44 2.77; H12 -3.38 -0.78 4.20; C13 -2.84 1.04 3.13; H14 -3.37 1.60 3.93; H15 -3.20 1.51 2.19; C16 -1.38 1.39 3.26; H17 -1.12 2.38 2.87; C18 -0.47 0.82 4.18; H19 0.39 1.43 4.45; C20 -0.88 -0.28 5.14; H21 -0.17 -0.30 5.99; H22 -1.86 -0.02 5.57; C23 -0.92 -1.67 4.48; H24 0.01 -2.20 4.69; H25 -1.73 -2.29 4.90; Pt(s) -1.05 1.17 0.01; Pt(s) 0.43 -1.30 0.00; Pt(s) 1.76 1.16 0.09; Pt(s) -2.43 -1.26 0.29"}, "run_times": ["a search for a fragment's poses with the learned potential PET-MAD (125 atoms): 1,236 s on 16 vCPUs (AMD EPYC).", "relaxations with a learned potential, and not DFT (125 atoms): 25 s on one shared H100.", "rev-vdW-DF2 relaxation of a slab, 5 runs (100 to 125 atoms): 124 to 1,746 s each on 16 vCPUs (AMD EPYC, Intel Xeon).", "rev-vdW-DF2 single point on a slab, with a search for lower electronic states, 4 runs (100 to 125 atoms): 39 to 1,054 s each on 16 vCPUs (AMD EPYC, Intel Xeon).", "r²SCAN+rVV10 single point on a slab, with a search for lower electronic states, 2 runs (100 to 125 atoms): 258 to 405 s each on 16 vCPUs (AMD EPYC).", "optB88-vdW single point on a slab, with a search for lower electronic states, 2 runs (100 to 125 atoms): 83 to 121 s each on 16 vCPUs (AMD EPYC).", "RPBE single point on a slab, with a search for lower electronic states, 2 runs (100 to 125 atoms): 97 to 174 s each on 16 vCPUs (AMD EPYC, Intel Xeon).", "rev-vdW-DF2 force constants of an adsorbate by finite differences in the DFT code, 5 runs (125 atoms): 1,530 to 4,298 s each on 16 vCPUs (AMD EPYC, Intel Xeon)."]}